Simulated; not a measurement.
{"formula": "Ba2La2NiTe2O12", "space_group": "R-3", "property": "band gap", "method": {"name": "HSE06, without phonons or spin–orbit coupling, but for the values that name the coupling", "program": "dft", "known_error": "In our tests on 44 magnetic insulators of 3d metals, HSE06 missed the measured gap, mostly an edge of absorption, by 0.7 eV on average, and was usually too wide."}, "notes": ["Whether the gap is direct is judged in the zone of the magnetic cell, which is twice as large as the crystal's primitive cell and folds its bands.", "Excitations within a partly filled d shell can absorb light far below this gap.", "That is with the moments along c, and is only an estimate, since a magnet's band edges may be other states in the two methods.", "The remaining notes are on the crystal's structure and ground state.", "r²SCAN+U can choose the wrong magnetic order, or give one to a crystal that really has none."], "structure": {"cell": {"a": 5.701, "c": 27.694}, "sites": [["Ba", "6c", 0, 0, 0.1361], ["La", "6c", 0, 0, 0.2896], ["Ni", "3a", 0, 0, 0], ["Te", "6c", 0, 0, 0.4147], ["O", "18f", -0.0033, 0.4608, 0.8846], ["O", "18f", 0.0271, 0.5727, 0.296]], "relaxed_in": "r²SCAN+U (U = 2.4 eV on Ni)", "starting_structure": "a calculated one from the Open Quantum Materials Database"}, "values": {"band_gap_eV": 4.64, "gap_type": "direct", "least_direct_gap_eV": 4.64, "band_gap_with_spin_orbit_eV": 4.64, "sizes_of_the_largest_moments_within_atomic_spheres_μB": {"Ni": 1.73}}, "ground_state": {"method": "r²SCAN+U", "program": "dft", "energy_above_hull_meV_per_atom": 0, "band_gap_eV": 3.67, "band_gap_with_spin_orbit_eV": 3.67, "magnetic_order": "antiferromagnetic"}, "notes_on_the_results": {"notes": ["Spin–orbit coupling doesn't change the gap in r²SCAN+U on this structure, and so is taken not to change HSE06's."]}, "run_times": {"this_property": ["HSE06 single point with band energies (38 atoms, 12 k-points, bands at 5 k-points, spin-polarised): 15 min on 16 vCPUs (AMD EPYC)."]}}